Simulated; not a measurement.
{"material": "amorphous SiO₂/largely crystalline HfO₂ with an oxide layer of 50% Hg and 50% Lu", "family": "dipole layers between amorphous silica and largely crystalline hafnia", "design": {"dopant": "Lu", "codopant": "Hg", "share": 50}, "added_cations_1e14_per_cm2": {"Hg": 3.63, "Lu": 3.63}, "method": "Learned potentials made this structure. NEP89 quenched the two films, and PET-MAD relaxed them, and then, with every mass set to 25 u, melted the middle of the stack at 5000 K, held it at 3200 K for 4.5 ps, cooled it to 1400 K in 9 ps and then to 100 K, and relaxed it. r²SCAN at 500 eV (PAW, Γ point, dipole correction) then relaxed it for up to 12 steps, towards 0.12 eV/Å. Atoms tagged 0 stayed where the potentials put them, and those tagged 2 moved as one body. The undoped stacks' and crystalline oxides' values were calculated beforehand in the DFT code, with the same PAW files. A threshold shift is the vacuum step of a blank, which is the same stack with a layer of HfO₂, less this stack's.", "check_against_measurements": "This method missed its check: for six elements, differences between mean shifts were 0.32 V off, where 0.25 was allowed and predicting no change gives 0.44. That supports a large change's direction, and not its size. The other quantities are unchecked. No measured shift was compared for Hg. No measured shift was compared for Lu.", "limits": "There is no silicon channel, gate metal or fixed charge, and the layer was put at the interface by hand. The potentials have no explicit long-range electrostatics. PET-MAD's energies favour large dipoles more than r²SCAN's do, so it probably exaggerates differences between layers. The slab's free faces can set its gap. The melt's height is fixed by an assumed volume for each oxide, which the added thickness mostly repeats.", "note": "This is one small glass. Its step scatters from glass to glass by 0.6 to 1.2 V, depending on the layer, so only the mean of many is a prediction. A state's shares are as the DFT code divides it among the atoms, and another division would give other shares.", "zero_of_the_shifts": "The blank only adds HfO₂ to HfO₂, which should shift nothing, yet its vacuum step lies 0.26 ± 0.05 V from that of the stack with no layer, for an unknown cause. So the zero of these shifts is unsure by about that much, and those from the blank were mostly more negative than the measured ones.", "r2SCAN": {"vacuum_step_hafnia_less_silica_eV": 0.376, "slab_gap_eV": 1.924, "highest_filled_state_shares": {"O": 0.83, "Si": 0.0, "Hf": 0.03, "Hg": 0.08, "Lu": 0.06}, "lowest_empty_state_shares": {"O": 0.54, "Si": 0.0, "Hf": 0.02, "Hg": 0.42, "Lu": 0.01}, "threshold_shift_V": -1.431, "largest_force_left_eV_per_angstrom": 0.194, "dopants": {"Hg": {"effective_coordination_number": 2.2, "oxygen_bond_angstrom": 2.066, "share_of_its_oxygens_on_Si": 0.0, "share_of_its_oxygens_on_Hf": 0.86}, "Lu": {"effective_coordination_number": 5.67, "oxygen_bond_angstrom": 2.214, "share_of_its_oxygens_on_Si": 0.0, "share_of_its_oxygens_on_Hf": 0.95}}, "Si_O_Si_bridges": 48, "oxygens_on_one_Si": 0, "O_O_bonds": 0}, "structure_from_the_learned_potentials": {"cell_angstrom": [10.5, 10.5, 29.0], "elements": "O Si O O O Si Si Si Si O O Si O O Si O O Si O O O Si O O O O O Si Si Si O O O O O Si O Si O Si O O O Si Si O O O Si Si O O Si O Si O O O O O O Si O O Si O O O O O O Si Hf O O Hf O Hf O Hf O O Hf O Hf O O O O O Hf Hf Hf O O Hf O O O Hf O Hf O Hf O O O O Hf Hf Hf Hf O Hf O O O Hf O O O O O Hf O Hf O O O O Hf O O O O Hf O O O O O Hf O O O O O O Hg O Lu O O Hg Lu O O Lu O Lu Hg Hg", "tags": "000101101000011110101101111000110100010111000001100111101000011001010111222211211122221111112221221122221111221112222112212122111112211121222211111111111111111111", "positions_angstrom": [[9.705, 2.914, 5.196], [5.353, 4.503, 6.606], [2.316, 9.972, 5.72], [6.134, 3.706, 10.512], [0.91, 6.389, 7.536], [9.217, 6.261, 11.732], [5.249, 10.439, 11.623], [0.956, 6.766, 5.937], [1.628, 7.023, 11.568], [6.154, 0.969, 7.802], [7.594, 1.298, 5.634], [10.492, 2.656, 8.346], [0.578, 3.699, 7.25], [7.635, 8.638, 10.191], [4.934, 2.657, 10.799], [1.524, 7.23, 9.956], [2.212, 10.09, 10.103], [9.18, 1.547, 5.972], [5.265, 10.087, 10.03], [6.654, 5.392, 6.227], [1.074, 3.666, 11.571], [2.283, 9.889, 11.717], [1.204, 1.643, 8.724], [1.003, 0.182, 12.337], [9.359, 6.352, 19.572], [5.582, 1.533, 11.79], [9.105, 4.634, 11.926], [7.882, 5.614, 7.232], [3.874, 9.891, 6.257], [2.011, 6.292, 8.722], [0.183, 6.711, 12.221], [6.419, 6.277, 9.88], [5.508, 2.968, 6.089], [2.612, 5.774, 11.869], [10.183, 0.298, 5.622], [0.75, 9.684, 6.186], [4.953, 0.424, 5.554], [7.743, 7.183, 9.498], [9.308, 1.839, 7.571], [2.411, 4.392, 11.034], [10.161, 0.063, 10.09], [3.666, 3.448, 11.399], [0.666, 5.363, 5.114], [6.073, 1.426, 6.236], [3.725, 6.947, 6.419], [9.153, 5.271, 6.388], [5.13, 4.514, 8.227], [2.263, 4.827, 9.451], [10.0, 3.414, 11.281], [10.303, 4.247, 5.929], [4.221, 5.457, 5.962], [9.872, 3.346, 9.666], [0.992, 0.086, 9.144], [8.899, 9.896, 12.243], [6.316, 4.749, 9.313], [3.804, 10.355, 7.821], [9.574, 1.969, 11.897], [2.442, 7.147, 5.483], [4.506, 8.368, 6.182], [0.769, 9.697, 7.819], [0.193, 8.203, 5.72], [7.757, 8.826, 11.816], [6.329, 9.448, 12.335], [7.91, 7.113, 7.883], [4.909, 0.551, 8.771], [2.214, 8.36, 12.2], [7.689, 4.542, 8.454], [4.389, 1.927, 9.458], [3.37, 6.848, 8.015], [3.747, 10.339, 12.267], [9.072, 6.496, 10.133], [10.02, 0.421, 11.675], [0.896, 6.539, 23.448], [0.888, 2.537, 21.88], [0.896, 5.062, 22.064], [4.394, 1.285, 23.46], [0.894, 0.894, 15.305], [4.418, 7.601, 19.804], [2.646, 5.388, 23.88], [9.51, 10.309, 18.641], [0.873, 0.816, 18.14], [2.7, 8.99, 20.2], [6.144, 3.948, 22.354], [6.146, 0.136, 23.886], [0.892, 1.282, 23.46], [7.892, 10.315, 22.066], [7.56, 4.093, 18.317], [7.9, 8.774, 18.237], [2.614, 3.791, 20.217], [1.985, 3.125, 17.836], [0.688, 2.626, 16.406], [7.831, 7.537, 19.778], [7.895, 6.538, 23.45], [4.391, 7.786, 21.872], [0.894, 10.317, 22.058], [0.837, 2.382, 19.638], [2.643, 2.578, 23.834], [7.889, 2.538, 21.874], [10.184, 4.428, 16.03], [0.674, 9.379, 16.043], [6.147, 7.828, 23.828], [7.894, 1.286, 23.458], [4.395, 10.313, 22.071], [2.644, 3.946, 22.358], [9.362, 10.13, 16.632], [4.488, 0.958, 18.471], [2.837, 6.411, 19.832], [0.836, 8.838, 18.062], [6.144, 9.2, 22.356], [9.643, 9.202, 22.344], [2.658, 10.28, 18.605], [4.286, 2.549, 19.718], [9.856, 2.854, 17.962], [4.395, 6.533, 23.455], [2.638, 7.831, 23.825], [9.637, 2.582, 23.836], [7.89, 7.788, 21.865], [2.776, 4.973, 18.418], [6.102, 8.942, 20.261], [9.645, 5.393, 23.878], [4.394, 5.062, 22.065], [2.796, 9.913, 16.508], [9.645, 7.833, 23.815], [6.138, 5.413, 17.322], [4.391, 2.534, 21.875], [2.643, 9.199, 22.35], [0.895, 5.711, 18.16], [2.045, 7.748, 15.362], [9.728, 3.825, 20.221], [6.084, 6.501, 19.221], [9.427, 4.941, 17.989], [9.646, 0.138, 23.876], [6.144, 5.386, 23.878], [6.008, 7.077, 16.031], [4.301, 8.757, 18.196], [8.069, 2.636, 19.677], [2.64, 0.136, 23.879], [6.155, 3.12, 20.319], [7.894, 5.065, 22.063], [0.896, 7.787, 21.862], [6.141, 2.579, 23.829], [9.642, 3.95, 22.359], [2.543, 1.26, 20.01], [9.554, 8.922, 20.207], [8.126, 7.318, 12.403], [5.946, 3.882, 15.837], [4.613, 3.988, 18.356], [6.214, 9.9, 16.15], [3.973, 3.881, 15.37], [9.723, 1.23, 20.103], [6.109, 10.084, 18.315], [9.864, 8.042, 15.256], [2.026, 3.597, 15.076], [0.814, 6.09, 15.442], [7.944, 8.245, 16.146], [7.676, 0.951, 18.646], [3.937, 6.127, 17.216], [0.81, 7.388, 19.66], [8.111, 6.235, 17.132], [4.05, 8.027, 16.186], [3.18, 1.121, 15.075], [5.869, 1.525, 15.79]]}, "structure_after_r2SCAN": {"cell_angstrom": [10.5, 10.5, 29.0], "elements": "O Si O O O Si Si Si Si O O Si O O Si O O Si O O O Si O O O O O Si Si Si O O O O O Si O Si O Si O O O Si Si O O O Si Si O O Si O Si O O O O O O Si O O Si O O O O O O Si Hf O O Hf O Hf O Hf O O Hf O Hf O O O O O Hf Hf Hf O O Hf O O O Hf O Hf O Hf O O O O Hf Hf Hf Hf O Hf O O O Hf O O O O O Hf O Hf O O O O Hf O O O O Hf O O O O O Hf O O O O O O Hg O Lu O O Hg Lu O O Lu O Lu Hg Hg", "tags": "000101101000011110101101111000110100010111000001100111101000011001010111222211211122221111112221221122221111221112222112212122111112211121222211111111111111111111", "positions_angstrom": [[9.705, 2.914, 5.196], [5.353, 4.503, 6.606], [2.316, 9.972, 5.72], [6.144, 3.704, 10.505], [0.91, 6.389, 7.536], [9.203, 6.24, 11.704], [5.279, 10.437, 11.612], [0.956, 6.766, 5.937], [1.613, 7.027, 11.561], [6.154, 0.969, 7.802], [7.594, 1.298, 5.634], [10.492, 2.656, 8.346], [0.578, 3.699, 7.25], [7.668, 8.642, 10.179], [4.947, 2.658, 10.799], [1.528, 7.236, 9.948], [2.231, 10.087, 10.086], [9.18, 1.547, 5.972], [5.291, 10.087, 10.017], [6.654, 5.392, 6.227], [1.096, 3.625, 11.542], [2.317, 9.885, 11.697], [1.204, 1.643, 8.724], [1.047, 0.181, 12.344], [8.332, 6.333, 19.31], [5.599, 1.532, 11.779], [9.141, 4.618, 11.929], [7.882, 5.614, 7.232], [3.874, 9.891, 6.257], [2.011, 6.292, 8.722], [0.152, 6.758, 12.178], [6.414, 6.284, 9.866], [5.508, 2.968, 6.089], [2.578, 5.766, 11.874], [10.183, 0.298, 5.622], [0.75, 9.684, 6.186], [4.953, 0.424, 5.554], [7.748, 7.182, 9.496], [9.308, 1.839, 7.571], [2.415, 4.387, 11.025], [10.188, 0.054, 10.112], [3.685, 3.465, 11.39], [0.666, 5.363, 5.114], [6.073, 1.426, 6.236], [3.725, 6.947, 6.419], [9.153, 5.271, 6.388], [5.13, 4.514, 8.227], [2.265, 4.83, 9.445], [10.016, 3.389, 11.284], [10.303, 4.247, 5.929], [4.221, 5.457, 5.962], [9.87, 3.337, 9.666], [0.997, 0.085, 9.147], [8.944, 9.847, 12.239], [6.317, 4.753, 9.312], [3.804, 10.355, 7.821], [9.589, 1.95, 11.904], [2.442, 7.147, 5.483], [4.506, 8.368, 6.182], [0.769, 9.697, 7.819], [0.193, 8.203, 5.72], [7.78, 8.801, 11.813], [6.358, 9.446, 12.32], [7.91, 7.113, 7.883], [4.909, 0.551, 8.771], [2.238, 8.354, 12.183], [7.689, 4.542, 8.454], [4.389, 1.923, 9.463], [3.37, 6.848, 8.015], [3.775, 10.334, 12.231], [9.069, 6.452, 10.101], [10.044, 0.404, 11.704], [-0.088, 6.496, 23.269], [-0.097, 2.493, 21.701], [-0.089, 5.019, 21.885], [3.41, 1.242, 23.282], [-0.367, 0.811, 15.093], [3.414, 7.621, 19.645], [1.661, 5.345, 23.701], [8.47, 10.285, 18.498], [-0.146, 0.814, 17.898], [1.728, 8.962, 20.006], [5.159, 3.905, 22.175], [5.161, 0.093, 23.708], [-0.092, 1.238, 23.281], [6.907, 10.272, 21.887], [6.559, 4.144, 18.196], [6.86, 8.731, 18.065], [1.63, 3.738, 20.0], [0.911, 3.108, 17.598], [-0.438, 2.469, 16.277], [6.828, 7.52, 19.622], [6.91, 6.494, 23.272], [3.406, 7.742, 21.694], [-0.09, 10.274, 21.88], [-0.145, 2.352, 19.484], [1.658, 2.535, 23.656], [6.905, 2.495, 21.696], [9.324, 4.334, 15.784], [-0.395, 9.336, 15.818], [5.162, 7.784, 23.649], [6.909, 1.243, 23.28], [3.41, 10.27, 21.893], [1.66, 3.903, 22.18], [8.335, 10.028, 16.516], [3.461, 0.917, 18.271], [1.891, 6.375, 19.552], [-0.035, 8.816, 17.844], [5.159, 9.156, 22.177], [8.659, 9.159, 22.166], [1.64, 10.24, 18.414], [3.305, 2.502, 19.538], [8.704, 2.779, 17.713], [3.41, 6.489, 23.276], [1.653, 7.787, 23.647], [8.652, 2.539, 23.658], [6.905, 7.744, 21.687], [1.778, 4.907, 18.193], [5.098, 8.918, 20.068], [8.661, 5.35, 23.699], [3.409, 5.018, 21.886], [1.865, 9.89, 16.179], [8.66, 7.79, 23.637], [5.2, 5.427, 17.173], [3.406, 2.491, 21.696], [1.658, 9.156, 22.172], [-0.102, 5.685, 17.96], [1.017, 7.702, 15.112], [8.767, 3.794, 20.001], [5.07, 6.5, 18.984], [8.44, 4.919, 17.767], [8.661, 0.095, 23.697], [5.16, 5.343, 23.7], [5.012, 7.16, 15.905], [3.27, 8.713, 17.957], [7.076, 2.627, 19.514], [1.655, 0.093, 23.7], [5.16, 3.078, 20.122], [6.909, 5.022, 21.884], [-0.088, 7.744, 21.683], [5.156, 2.536, 23.651], [8.658, 3.907, 22.18], [1.523, 1.196, 19.81], [8.571, 8.874, 20.004], [8.073, 7.262, 12.332], [5.198, 3.815, 15.698], [3.61, 3.9, 18.124], [5.431, 10.209, 15.955], [3.204, 3.729, 15.219], [8.745, 1.204, 19.918], [5.087, 10.057, 18.109], [8.851, 8.032, 15.008], [1.374, 3.053, 14.714], [-0.119, 6.026, 15.266], [6.974, 8.256, 15.957], [6.655, 0.92, 18.519], [2.91, 5.93, 16.827], [-0.173, 7.353, 19.455], [7.158, 6.162, 16.813], [3.001, 7.886, 15.988], [1.989, 1.081, 15.087], [5.49, 1.736, 15.878]]}, "run_times": ["melt and quench of 2 cells with the learned potential PET-MAD, 64 runs (162 atoms): 2,402 to 5,779 s each on 4 vCPUs (AMD EPYC, Intel Xeon).", "r²SCAN relaxation, 122 runs (162 atoms): 155 to 1,559 s each on 16 vCPUs (AMD EPYC, Intel Xeon).", "HSE06 single point, 3 runs (162 atoms): 502 to 911 s each on 16 vCPUs (AMD EPYC, Intel Xeon)."]}